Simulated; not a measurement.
{"formula": "Ca2SnO4", "space_group": "Pbam", "property": "point defect", "of": {"defect": "Sb on Sn's site"}, "method": {"name": "r²SCAN supercell at one k-point, searched from several starting structures in PBEsol, relaxed in VASP, given its energies by single points in our DFT code, corrected for its size, and set against HSE06's band edges, with VASP's changes of energy in a larger supercell of 224 atoms", "program": "VASP 6.6.1 for the supercells' structures, with our DFT code for their energies, our DFT code for the band edges and the permittivity, and pydefect 0.10.1 for the correction", "known_error": "Twenty donors' levels were 0.15 eV from measured ones on average, but the seven deeper than 0.1 eV were 0.4 off and the worst 1.4; formation energies were 0.5 eV off for Schottky and Frenkel pairs, nearly all in halides, and a like calculation of neutral oxygen vacancies was 0.8 eV off; those tests had no larger supercell. All those tests but the oxygen vacancies' had VASP's energies for the supercells, and not our DFT code's. The cells weren't relaxed again in our DFT code, which would usually change the energies only slightly."}, "notes": ["Charges from +1 to −1 were calculated, in a supercell of 84 atoms whose images lie 11.3 Å apart. There, at one mean-value k-point, away from Γ, VASP relaxed ten defect structures with PBEsol, and then, with r²SCAN, the best at each charge that the defect held. A relaxation stops, often at its first step in the second functional, once it is predicted to gain under 4 meV more in the first or 8 meV in the second, and that gain is counted. One that runs out of steps may have up to 50 meV left. The size correction (after Kumagai and Oba) uses a static permittivity of 10.6 to 12.8 by axis.", "The remaining notes are on the crystal's structure and ground state.", "The gap in r²SCAN is typically 20 to 30% too narrow, by our tests."], "caution": "Some of these results are doubtful; see the notes after them.", "structure": {"cell": {"a": 5.743, "b": 9.717, "c": 3.266}, "sites": [["Ca", "4g", 0.0702, 0.3184, 0], ["Sn", "2b", 0, 0, 0.5], ["O", "4g", 0.2274, 0.0483, 0], ["O", "4h", 0.1357, 0.8073, 0.5]], "relaxed_in": "r²SCAN", "starting_structure": "a measured one from the Crystallography Open Database"}, "values": {"host_band_gap_eV": 4.5, "stable_charges": null, "transition_levels": [{"charges": "+1/0", "above_valence_band_eV": null, "below_conduction_band_eV": null}, {"charges": "0/-1", "above_valence_band_eV": null, "below_conduction_band_eV": null}], "formation_energy_with_fermi_level_at_valence_band_top_eV": {"+1": -3.27, "0": null, "-1": 5.1}, "formation_energy_with_fermi_level_in_mid_gap_eV": -1.02, "growth_for_these_energies": {"favours_the_defect": "most", "chemical_potentials_from_elements_at_0_K_eV": {"Sb": -0.22, "Sn": -1.19}, "in_equilibrium_with": ["solid CaO from the Materials Project", "solid Ca₂Sb₂O₅ (structure by analogy)", "solid Ca₂Sb₂O₇ from the Materials Project"]}, "unpaired_electrons": {"+1": 0, "0": 1, "-1": 0}}, "ground_state": {"method": "r²SCAN", "program": "our DFT code", "energy_above_hull_meV_per_atom": 0, "magnetic_order": "none"}, "notes_on_the_results": {"notes": ["Aligned by the mean electrostatic potential, HSE06's valence-band top lies 0.72 eV below r²SCAN's, and its conduction-band bottom 0.25 eV above r²SCAN's, whose gap is 3.52 eV with the supercell's settings. These values leave out spin–orbit coupling, which hardly changes the ground state's gap. Unless it is said below, a deep level stays put while those edges move, so its depth changes by that edge's shift.", "The formation energies and levels are from single points in our DFT code with r²SCAN, at the same k-point, on the structures that VASP relaxed: the perfect cell's and the defect's at charges of +1, 0 and −1, and also as the trapped electron distorts it. The elements' energies are our DFT code's too, as the chemical potentials are. The structures, the spins, the orbitals that decide which states count, the changes in the larger supercell and the relaxation that follows a capture are VASP's. So are r²SCAN's own gap and band edges above.", "With r²SCAN, VASP also relaxed the states that are stable or nearly so in a larger supercell, of 224 atoms whose images lie 15.0 Å apart, and corrected them likewise. That changed their energies by −0.01 eV at +1, 0.00 eV at 0 with the electron trapped and 0.00 eV at −1. The results include those changes, while the structures, the relaxation that follows a capture and any other state's energy are the first cell's. Counting from the valence-band top, the first cell alone gave (+1/0) at 3.89 eV; (0/−1) unsettled at 4.47 eV. Not all of that is settled.", "The charges' crossing (+1/−1) lies 4.18 eV above the valence-band top.", "At a charge of +1, it has 6 O at 1.97 to 2.05 Å, where Sn had 6 O at 2.03 to 2.14 Å. At a charge of −1, it has 6 O at 2.19 to 2.33 Å, where Sn had 6 O at 2.03 to 2.14 Å. At a charge of 0 the defect has the localised electron. 31% of its orbital is on one Sb, with 58% in all on six O nearby. The Sb's 6 bonds to O, of 1.97 to 2.05 Å, lengthen by between 0.10 and 0.14 Å.", "The following capture's numbers are only for information, and aren't settled, since the energy of one of its two charges isn't. At a charge of 0 the defect can capture a hole from the valence-band top, which frees 3.89 eV. The atoms then move, by 1.4 amu^½ Å in mass-weighted distance, and give 1.36 eV to phonons, so the emission peaks at 2.53 eV. Of that relaxation, 0.36 eV is the correction for the cell's size, mostly for the ions' polarisation beyond it. The motion and its forces are only those within the cell. By the forces that set off that motion, the phonons' mean energy is 63 meV, and so the Huang–Rhys factor is 22. That makes the band 0.69 eV wide at half its height in the cold, and 0.75 eV at 300 K. The two states' parabolas cross 1.2 eV up, which is the classical barrier to capture without light. Any error in HSE06's gap passes into these energies.", "At a charge of 0 the electron is loosely trapped. In our tests such ones came out up to 1.1 eV deeper than in HSE06, so that charge's energy and levels aren't settled.", "These numbers aren't settled, and are only for information. The charges that came out stable are +1, 0 and −1. With the Fermi level at the valence-band top, the formation energy came out at 0.62 eV at a charge of 0. A localised carrier's energy is from an orbital of the distorted cell without it, and moves with its band edge from r²SCAN to HSE06. Counted from the valence-band top, the runs put the level (+1/0) at 3.89 eV and the level (0/−1) at 4.47 eV.", "O₂ is taken as no richer than at 1000 K and 1 bar, and all else is at 0 K. With the Fermi level less than 3.27 eV above the valence-band top its energy is below zero, so it would form until it had pushed the Fermi level back.", "Only the nearest neighbours are listed, so longer bonds may be left out. HSE06 often makes so wide a gap too narrow, by a few tenths of an eV or, in the widest, by over 2 eV, so levels may lie further from one edge or both than is given, and one just inside the true gap may be missed. The edges' error also passes into the formation energies of charged states, and of those with a shallow or localised carrier."]}, "run_times": {"this_property": ["Our DFT code, r²SCAN single point, 6 runs: from 6 s (14 atoms, 60 k-points) to 2.4 min (84 atoms, 1 k-point, spin-polarised) on 4 vCPUs (Intel Xeon), summing to 7.3 min.", "Our DFT code, HSE06 single point with band energies (14 atoms, 30 k-points, bands at 7 k-points): 50 s on 16 vCPUs (AMD EPYC).", "Our DFT code, r²SCAN single point with band energies, 2 runs (14 atoms, 135 k-points): 12 s (bands at 4 k-points) and 31 s (bands at 16 k-points) on 4 vCPUs.", "Our DFT code, r²SCAN DFPT Γ-point phonons, permittivity and Born charges with their ground state (14 atoms, 60 k-points, further k-points of its own for the field's response): 73 s on 4 vCPUs (Intel Xeon).", "pydefect, finite-size charge corrections, 19 runs: 2 to 4 s each on 4 vCPUs, summing to 42 s.", "Its runs, timed or not, include those on the perfect crystal, and any on an element, but not those behind its hull of competing phases."]}}